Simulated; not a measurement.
{"series": "Guests making the same hops into vacancies of amorphous W₂C, in which only the guest changes", "guest": "Pd", "host": "amorphous W₂C", "what": "One Pd atom on a site of W, hopping into a vacancy of that site's element beside it. A real glass needn't diffuse by vacancies, which can close up, above all when it's warm.", "method": "Plane-wave PAW DFT in our DFT code, in neutral cells at the host's own lattice, with a Gaussian smearing of 0.1 eV and no vibrational terms. r²SCAN relaxed the atoms to about 0.025 eV/Å, and ran climbing-image elastic bands to 0.06, at the one k-point (¼, ¼, ¼) and without the program's default test that a top has only one unstable direction. Its energies are single points with a search for lower electronic states, on a shifted 2×2×2 mesh, with a smooth cutoff centred on 510 eV, and are extrapolated to no smearing. PBEsol and RPBE have the same structures, scaled to the host's volume in that functional, with no relaxation or search of their own, so a very low barrier can come out negative. They start from r²SCAN's state, or for a foreign guest from V to Ni afresh, with a moment on it.", "search": "The learned potential PET-MAD-S 1.6 tried 24 random vacancies, each with up to three of its nearest like atoms. 24 stayed open at both ends of a hop with a barrier, and each took its easiest such hop. r²SCAN ran 12 of them for the host's own atom, and these are among those that it confirmed. So they aren't a fair sample of all its sites, and probably favour that atom over a guest. A guest starts from that atom's band. The potential also relaxed three bowed paths for it, and r²SCAN ran the lowest that went another way, if that was about as low. Other neighbours' hops, and the vacancy's way back round the guest, weren't tried.", "definitions": "The substitution energy is that of exchanging a host atom for the guest, with both elements as reservoirs. It and the binding count from any lower state to which the host relaxed once its atom was put back (host_settled_by_eV). A vacancy's formation energy is against its own element too. The binding is positive where the guest makes the vacancy cheaper to form. The barrier is the path's top over its start. The activation over the host's own atom is the guest's barrier, less that atom's on the same hop and less the binding. An element's reference is its crystal, relaxed in each functional: face-centred cubic Pd (μB an atom: 0.4 in r²SCAN, 0.2 in PBEsol, 0.4 in RPBE, though the real metal is no magnet); body-centred cubic W. A rate is (kT/h) exp(−barrier/kT), with that prefactor assumed, for a guest that is already at the start. It ignores the hop back, and so is no rate of diffusion. Neighbours lie within 0.45 Å of the sum of the two covalent radii. Charges and volumes are Bader's, and are null where the program warned of unstable basins at or beside the guest, and for Be, whose charges proved erratic. Moments are Hirshfeld's, and in a host that is otherwise no magnet a small one on the cell alone may be an artefact. atoms_near lists those within 3.6 Å of the guest, by their x, y and z from it in Å. band is at the one k-point, and gives each image's distance of the guest from its start in Å, and its energy in eV. Of the other bands, an unfinished one was usually stopped as too high, so its top is no saddle, and one to no well ends under 0.05 eV below its top. band's_warnings are the program's own codes. estimated_change_at_a_relaxed_volume_eV comes from the pressures and the bulk modulus, and isn't included in any value.", "lab_check": "This sort of host hasn't been checked. In metallic glasses, changes between guests in the main method's mean activation over the host's own atom missed those in measured activation energies of diffusion by 105% of their size.", "known_errors": "Sites differ, and one guest's barriers in one host scatter by a median 60% of their mean. A missed path leaves a barrier too high. Twice as many bowed paths from another seed moved 48 barriers by a mean of 0.000 eV (0.0% of their mean size). Going from the one k-point to the mesh moved 1309 barriers of voids and vacancies by a mean of 0.05 eV (5% of their mean size), and a 3×3×3 mesh then moved 16 voids' barriers by a mean of 0.02 eV (1% of their mean size). VASP's r²SCAN, on the same structures, differed from 23 barriers by a mean of 0.005 eV (0.5% of their mean size). The test of a top's order left 13 voids' barriers unchanged, 12 of them in metallic glasses. Three more, in trial cells of nitrides, gave no comparison, as the repeat found a lower start. No larger cell was tried.", "the_host": {"cells": "3 periodic cells with no surface, chosen from four or five for a low energy and no strong Bragg peak, though so small a cell can be partly ordered or demixed. Learned potentials quenched them from the melt (NEP89, under 1 GPa, at about 200 and 800 K/ps). The learned PET-MAD-S 1.6 annealed each briefly and kept whichever of 510 or more local disturbances, swaps of unlike atoms among them, lowered it, and r²SCAN relaxed it to about zero stress. Such a glass can still settle further, and a deposited film can be more porous, less pure or crystalline.", "atoms_in_a_cell": {"C": 36, "W": 72}, "in_r²SCAN_without_spin": {"density_g_cm3": 16.52, "one_cell's_rough_bulk_modulus_GPa": 310, "states_at_the_Fermi_level_per_eV_and_atom": 0.44, "mean_Bader_charges_e": {"C": -1.6, "W": 0.8}}}, "over_the_hops": {"on_W_sites": {"substitution_energy_eV": {"count": 4, "mean": {"r²SCAN": 0.41, "PBEsol": 0.52, "RPBE": 0.43}, "r²SCAN's_range": [0.02, 1.02], "r²SCAN's_standard_error": 0.23, "methods'_agreement_beyond_0.05_eV": {"on_each_member's_sign": {"agree": 3, "disagree": 0, "too_close_to_tell": 1}, "on_each_pair's_order": {"agree": 6, "disagree": 0}}}, "binding_to_the_vacancy_eV": {"count": 1, "mean": {"r²SCAN": -0.77, "PBEsol": -0.76, "RPBE": -0.69}, "methods'_agreement_beyond_0.05_eV": {"on_each_member's_sign": {"agree": 1, "disagree": 0}}}, "barrier_eV": {"count": 1, "mean": {"r²SCAN": 0.83, "PBEsol": 0.7, "RPBE": 0.76}, "methods'_agreement_beyond_0.05_eV": {"on_each_member's_sign": {"agree": 1, "disagree": 0}}}, "activation_over_the_host's_own_atom_eV": {"count": 1, "mean": {"r²SCAN": 0.58, "PBEsol": 0.51, "RPBE": 0.48}, "methods'_agreement_beyond_0.05_eV": {"on_each_member's_sign": {"agree": 1, "disagree": 0}}}}}, "hops": [{"hop": 1, "cell": 2, "between_sites_of": "W", "no_barrier": "From both sites the guest relaxed to within 1 Å of one place, so it makes no hop between them.", "left_the_site": "With no vacancy beside it, the guest slid 1.1 Å off the site.", "no_binding": "The guest's places with and without the vacancy are 1.8 Å apart, so the difference between two sites would count as binding.", "doubts": ["At the start, the guest lies over 1 Å from its place in the hop of the host's own atom."], "substitution_energy_eV": {"r²SCAN": 0.5, "PBEsol": 0.8, "RPBE": 0.5}, "barrier_of_the_host's_own_atom_eV": {"r²SCAN": 1.32, "PBEsol": 1.24, "RPBE": 1.26}, "vacancy's_formation_energy_with_no_guest_eV": {"r²SCAN": 1.78, "PBEsol": 2.27, "RPBE": 1.76}, "in_r²SCAN": {"with_no_vacancy": {"distance_from_the_site_Å": 1.1, "neighbours": {"C": {"count": 2, "shortest_Å": 2.14, "mean_Å": 2.22}, "W": {"count": 10, "shortest_Å": 2.74, "mean_Å": 3.03}}, "charge_e": -0.14, "volume_Å³": 16.0, "moment_μB": 0.0}, "at_the_start": {"neighbours": {"C": {"count": 3, "shortest_Å": 2.22, "mean_Å": 2.28}, "W": {"count": 8, "shortest_Å": 2.79, "mean_Å": 3.05}}, "charge_e": 0.04, "volume_Å³": 17.1, "moment_μB": 0.0, "atoms_near": "C 0.69 0.92 1.90; C -0.13 1.36 -1.77; C -0.02 -2.20 -0.89; W -0.34 -2.53 1.15; W -2.02 -1.80 -1.05; W 1.64 -1.10 2.13; C -1.42 2.59 0.88; W 1.82 1.97 -1.52; W -1.99 0.56 -2.31; W 2.69 1.22 0.97; W 0.66 3.04 0.86; W -0.77 -0.52 3.17; W -2.97 -0.95 1.58; W -1.15 3.10 -1.12"}}}, {"hop": 2, "cell": 2, "between_sites_of": "W", "barrier_eV": {"r²SCAN": 0.83, "PBEsol": 0.7, "RPBE": 0.76}, "end_over_start_eV": {"r²SCAN": -0.3, "PBEsol": -0.33, "RPBE": -0.25}, "substitution_energy_eV": {"r²SCAN": 0.08, "PBEsol": 0.15, "RPBE": 0.09}, "binding_to_the_vacancy_eV": {"r²SCAN": -0.77, "PBEsol": -0.76, "RPBE": -0.69}, "activation_over_the_host's_own_atom_eV": {"r²SCAN": 0.58, "PBEsol": 0.51, "RPBE": 0.48}, "barrier_of_the_host's_own_atom_eV": {"r²SCAN": 1.02, "PBEsol": 0.95, "RPBE": 0.97}, "vacancy's_formation_energy_with_no_guest_eV": {"r²SCAN": -0.14, "PBEsol": 0.26, "RPBE": -0.09}, "log10_of_the_hop's_rate_per_s": {"100 °C": {"r²SCAN": 1.7, "PBEsol": 3.5, "RPBE": 2.7, "spread": 1.8}, "400 °C": {"r²SCAN": 7.0, "PBEsol": 7.9, "RPBE": 7.5, "spread": 0.9}}, "in_r²SCAN": {"with_no_vacancy": {"distance_from_the_site_Å": 0.5, "neighbours": {"C": {"count": 1, "shortest_Å": 2.39, "mean_Å": 2.39}, "W": {"count": 9, "shortest_Å": 2.56, "mean_Å": 2.72}}, "charge_e": -0.7, "volume_Å³": 15.2, "moment_μB": 0.0}, "at_the_start": {"neighbours": {"C": {"count": 2, "shortest_Å": 2.27, "mean_Å": 2.42}, "W": {"count": 9, "shortest_Å": 2.61, "mean_Å": 2.83}}, "charge_e": -0.49, "volume_Å³": 15.9, "moment_μB": 0.0, "atoms_near": "C 2.26 0.16 0.08; C -2.17 -1.24 -0.60; W 1.15 -0.84 2.19; W 1.71 0.47 -1.96; W -0.49 2.41 -1.13; C -0.30 -2.29 1.46; W -1.15 1.67 1.89; C 0.78 -1.42 -2.28; W -2.67 0.73 -0.50; W -1.14 -0.64 -2.51; W -2.13 -1.21 1.53; W 1.81 2.23 0.54; W -1.07 -3.02 -0.43; C -0.05 3.12 0.92; C -3.05 0.79 1.64"}, "at_the_top": {"neighbours": {"C": {"count": 3, "shortest_Å": 2.1, "mean_Å": 2.17}, "W": {"count": 6, "shortest_Å": 2.6, "mean_Å": 2.84}}, "charge_e": 0.03, "volume_Å³": 15.4, "moment_μB": 0.0, "atoms_near": "C 0.34 -0.26 -2.05; C -0.68 -1.11 1.74; C 1.78 1.31 0.32; W 0.57 0.60 2.46; W -1.55 -2.13 -0.05; W 1.23 1.68 -1.67; C -2.63 -0.16 -0.46; W -1.57 0.64 -2.28; W -2.50 -0.09 1.66; W 0.81 -2.63 1.85; W 2.25 -1.15 -2.39; W -0.52 -2.10 -2.78"}, "moving_most_across_the_top": "the guest", "at_the_end": {"neighbours": {"C": {"count": 2, "shortest_Å": 2.21, "mean_Å": 2.23}, "W": {"count": 8, "shortest_Å": 2.68, "mean_Å": 2.84}}, "charge_e": -0.39, "volume_Å³": 16.2, "moment_μB": 0.0}, "jump_Å": 2.53, "neighbours_left_behind": 7, "other_atoms_that_moved_over_1_Å": [], "band": [[0.0, 0.0], [0.1, 0.06], [0.5, 0.38], [0.9, 0.74], [1.3, 0.89], [1.7, 0.7], [2.1, 0.2], [2.5, -0.3], [2.5, -0.37]], "moved_with_spin": false, "rise_in_the_cell's_pressure_from_start_to_top_GPa": -0.18, "estimated_change_at_a_relaxed_volume_eV": {"barrier": -0.01}}}, {"hop": 3, "cell": 3, "between_sites_of": "W", "no_barrier": "The guest hardly rests at its start, as its path rises by under 0.05 eV, on the band or in the single points.", "no_binding": "The pair falls from its start with hardly any barrier, so that is no resting place.", "substitution_energy_eV": {"r²SCAN": 0.02, "PBEsol": 0.02, "RPBE": 0.04}, "barrier_of_the_host's_own_atom_eV": {"r²SCAN": 0.36, "PBEsol": 0.34, "RPBE": 0.36}, "vacancy's_formation_energy_with_no_guest_eV": {"r²SCAN": 1.84, "PBEsol": 2.07, "RPBE": 1.82}, "in_r²SCAN": {"with_no_vacancy": {"distance_from_the_site_Å": 0.1, "neighbours": {"C": {"count": 2, "shortest_Å": 2.15, "mean_Å": 2.19}, "W": {"count": 10, "shortest_Å": 2.54, "mean_Å": 2.96}}, "charge_e": -0.37, "volume_Å³": 16.2, "moment_μB": 0.0}, "at_the_start": {"neighbours": {"C": {"count": 2, "shortest_Å": 2.22, "mean_Å": 2.34}, "W": {"count": 8, "shortest_Å": 2.75, "mean_Å": 3.06}}, "charge_e": -0.12, "volume_Å³": 18.2, "moment_μB": 0.0, "atoms_near": "C -0.27 -0.23 -2.19; C 1.42 -1.98 0.40; W -1.45 -1.81 -1.48; W 1.99 -0.54 1.92; C 1.81 1.53 1.82; W 2.60 1.51 -0.09; W -2.38 -1.27 1.51; W -0.29 -2.88 1.14; W 2.72 -1.17 -0.98; W -1.52 1.49 -2.33; C -3.08 -0.90 -0.41; C -1.95 2.51 1.08; W 1.20 1.10 -2.98; W -3.33 1.12 0.19; W 0.94 3.25 -1.05"}}}, {"hop": 4, "cell": 3, "between_sites_of": "W", "no_barrier": "From both sites the guest relaxed to within 1 Å of one place, so it makes no hop between them.", "no_binding": "The guest's places with and without the vacancy are 2.2 Å apart, so the difference between two sites would count as binding.", "doubts": ["At the start, the guest lies over 1 Å from its place in the hop of the host's own atom."], "substitution_energy_eV": {"r²SCAN": 1.02, "PBEsol": 1.12, "RPBE": 1.08}, "barrier_of_the_host's_own_atom_eV": {"r²SCAN": 0.66, "PBEsol": 0.6, "RPBE": 0.65}, "vacancy's_formation_energy_with_no_guest_eV": {"r²SCAN": 0.94, "PBEsol": 1.28, "RPBE": 0.91}, "in_r²SCAN": {"with_no_vacancy": {"distance_from_the_site_Å": 0.3, "neighbours": {"C": {"count": 3, "shortest_Å": 2.21, "mean_Å": 2.25}, "W": {"count": 11, "shortest_Å": 2.58, "mean_Å": 3.03}}, "charge_e": -0.15, "volume_Å³": 15.1, "moment_μB": 0.0}, "at_the_start": {"neighbours": {"C": {"count": 2, "shortest_Å": 2.04, "mean_Å": 2.08}, "W": {"count": 8, "shortest_Å": 2.7, "mean_Å": 2.93}}, "charge_e": -0.2, "volume_Å³": 16.8, "moment_μB": 0.0, "atoms_near": "C 0.71 -1.54 1.14; C -1.16 0.26 -1.75; W 1.71 2.04 0.46; W -2.26 -1.34 -0.82; W -1.00 1.98 1.68; C 2.19 1.22 -1.38; W 1.06 -0.15 2.66; W 0.34 1.61 -2.40; W 0.79 -2.88 -0.49; W -0.29 -1.34 -2.78; W -1.13 -2.44 1.85; C 0.98 1.97 2.45; C -1.30 -3.06 -0.19; W -2.40 1.96 -1.67"}}}], "run_times": ["r²SCAN relaxations and elastic bands in our DFT code, for a hop into a vacancy, 4 runs (107 atoms): 27 to 54 s each on one H200.", "searches for lower electronic states, and single points in r²SCAN, PBEsol and RPBE, in our DFT code, 7 runs (107 to 108 atoms): 27 to 97 s each on one H200.", "a search for paths on the learned potential PET-MAD-S 1.6, 4 runs (107 atoms): 62 to 660 s each on 4 vCPUs (AMD EPYC, Intel Xeon).", "r²SCAN relaxations and elastic bands in our DFT code, for a hop into a vacancy, 4 runs (107 atoms): 17 to 36 s each on one H100.", "searches for lower electronic states, and single points in r²SCAN, PBEsol and RPBE, in our DFT code, 8 runs (107 to 108 atoms): 31 to 107 s each on one H100.", "r²SCAN relaxations in our DFT code, of a guest on the host's site, 4 runs (108 atoms): 188 to 418 s each on 8 vCPUs (AMD EPYC, Intel Xeon).", "r²SCAN relaxation of an element's crystal in our DFT code, 2 runs (1 atoms): 9 s each on 8 vCPUs (AMD EPYC).", "PBEsol relaxation of an element's crystal in our DFT code, 2 runs (1 atoms): 7 to 9 s each on 8 vCPUs (AMD EPYC).", "RPBE relaxation of an element's crystal in our DFT code, 2 runs (1 atoms): 8 s each on 8 vCPUs (AMD EPYC)."]}